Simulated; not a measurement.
{"formula": "Mg2SeS", "space_group": "P3m1", "property": "doping limits", "method": {"name": "r²SCAN supercells of the charged native defects, at one k-point, corrected for their size, and set against HSE06's band edges", "program": "VASP 6.6.1, with our DFT code for the band edges and the permittivity, and pydefect 0.10.1 for the correction", "known_error": "Where two crystals' limits differed by 0.75 eV or more, the one with the lower value had reached the higher measured carrier density in 26 of 26 p-type pairs, mostly against three oxides, and 36 of 47 n-type ones, and in wide gaps the limits can be too hopeful by 0.7 eV or more."}, "notes": ["The limits are from vacancies of Mg, Se and S; interstitial Mg, Se and S; the antisites S on Mg, Se on Mg, Mg on S and Mg on Se. Net charges are in brackets, with any spin. With its electrons paired, each is taken at its usual charges, or, if it has none, at growing charges of both signs, up to one that is too great for it, and beyond 4 only as far as its ions' full charges lead. Unpaired electrons are tried where one of those states has a level for them. A listed state needn't be the defect's stable one anywhere in the gap, and at a high charge may include carriers that the host traps beside it. The supercell has 48 atoms, and its images lie 10.6 Å apart. There, at one mean-value k-point, away from Γ, VASP relaxed 84 defect structures with PBEsol, and then, with r²SCAN, each defect's best at each charge that it held. A relaxation stops, often at its first step in the second functional, once it is predicted to gain under 4 meV more in the first or 8 meV in the second, and that gain is counted. One that runs out of steps may have up to 50 meV left. The size correction (after Kumagai and Oba) uses a static permittivity of 6.4 to 7.0 by axis.", "A limit is the Fermi level at which the first of these native defects costs nothing, and says nothing of whether a dopant dissolves or is shallow.", "The remaining notes are on the crystal's structure and ground state.", "The gap in r²SCAN is typically 20 to 30% too narrow, by our tests."], "caution": "Some of these results are doubtful; see the notes after them.", "values": {"host_band_gap_eV": 3.86, "p_type_limit_above_valence_band_eV": 0.33, "n_type_limit_below_conduction_band_eV": -0.57, "growth_for_these_limits": "the best for each doping"}, "structure": {"cell": {"a": 4.123, "c": 6.64}, "sites": [["Mg", "1a", 0, 0, 0], ["Mg", "1b", "1/3", "2/3", 0.4769], ["Se", "1a", 0, 0, 0.6111], ["S", "1b", "1/3", "2/3", 0.1073]], "relaxed_in": "r²SCAN", "starting_structure": "a calculated one from the Open Quantum Materials Database"}, "ground_state": {"method": "r²SCAN", "program": "our DFT code", "energy_above_hull_meV_per_atom": 21, "magnetic_order": "none"}, "notes_on_the_results": {"notes": ["Aligned by the mean electrostatic potential, HSE06's valence-band top lies 0.37 eV below r²SCAN's, and its conduction-band bottom 0.04 eV below r²SCAN's, whose gap is 3.52 eV with the supercell's settings. The chemical potentials are bounded by the crystal's competing phases, calculated in our DFT code with r²SCAN at 0 K. Any lower form of its own formula is ignored. These energies put the crystal 21 meV per atom above its competing phases of other formulas, which is within the functional's error, so it is taken as level with them, which narrows the chemical potentials' range or fixes them.", "p-type limit: 0.33 eV, counted from the valence-band top into the gap. With the Fermi level there, interstitial Mg (2+) costs nothing. This is with chemical potentials, counted from the elements at 0 K, of −2.91 eV for Mg, −0.03 eV for Se and −0.44 eV for S, in equilibrium with solid MgS from the Materials Project, solid MgSe from the Materials Project and solid MgSe₂ from the Materials Project.", "In that growth, with the Fermi level at the valence-band top, the formation energies, in the order in which the donors would pin it, are −0.66 eV for interstitial Mg (2+), 0.06 eV for Se on Mg (2+), 0.10 eV for the S vacancy (2+), 0.27 eV for the Se vacancy (2+), 1.53 eV for Mg on Se (4+), 1.08 eV for S on Mg (2+), 1.83 eV for S on Mg (3+, spin 1/2), 0.75 eV for Se on Mg (+, spin 1/2), 2.99 eV for S on Mg (4+), 2.39 eV for Mg on Se (3+, spin 1/2), 2.88 eV for Mg on S (3+, spin 1/2), 1.64 eV for S on Mg (+, spin 1/2), 3.31 eV for Mg on Se (2+), 3.74 eV for Mg on S (2+), 2.22 eV for the Se vacancy (+, spin 1/2), 2.36 eV for the S vacancy (+, spin 1/2), 6.24 eV for Mg on S (+, spin 1/2) and 6.25 eV for Mg on Se (+, spin 1/2). Where a defect costs more at a greater charge, by these energies it never takes that charge with the Fermi level in the gap. For Mg on S (4+) and a lower form of Mg on Se (4+) there is only a rough estimate from PBEsol, by which each would pin the Fermi level later. Interstitial Mg (2+) has 3 Se at 2.67 Å, 3 S at 2.79 Å and 3 Mg at 2.98 Å.", "n-type limit: −0.57 eV, counted from the conduction-band bottom into the gap, and so inside the band. Only with the Fermi level there would the Mg vacancy (2−) cost nothing. In a gap this wide, the error in that edge leaves it open whether n-type doping is hindered. This is with chemical potentials, counted from the elements at 0 K, of 0.00 eV for Mg, −2.95 eV for Se and −3.35 eV for S, in equilibrium with elemental Mg, solid MgS from the Materials Project and solid MgSe from the Materials Project.", "In that growth, with the Fermi level at the conduction-band bottom, the formation energies, in the order in which the acceptors would pin it, are 1.13 eV for the Mg vacancy (2−), 1.98 eV for interstitial S (2−), 2.29 eV for the S vacancy (2−), 4.64 eV for Se on Mg (4−), 2.35 eV for interstitial Se (2−), 2.39 eV for the Se vacancy (2−), 1.57 eV for the S vacancy (−, spin 1/2), 1.62 eV for the Se vacancy (−, spin 1/2), 6.55 eV for Mg on S (4−), 5.02 eV for Mg on S (3−, spin 1/2), 5.16 eV for Se on Mg (3−, spin 1/2), 6.91 eV for Mg on Se (4−), 5.70 eV for Mg on Se (3−, spin 1/2), 4.13 eV for Mg on S (2−), 4.41 eV for Mg on Se (2−), 4.77 eV for Se on Mg (2−), 5.16 eV for S on Mg (2−), 3.40 eV for the Mg vacancy (−, spin 1/2), 3.47 eV for Mg on S (−, spin 1/2), 3.72 eV for Mg on Se (−, spin 1/2), 3.88 eV for interstitial S (−, spin 1/2), 3.98 eV for interstitial Se (−, spin 1/2), 6.24 eV for Se on Mg (−, spin 1/2) and 6.91 eV for S on Mg (−, spin 1/2). Where a defect costs more at a greater charge, by these energies it never takes that charge with the Fermi level in the gap. For S on Mg (4−) there is only a rough estimate from PBEsol, by which it would pin the Fermi level later. Around the Mg vacancy (2−), its 3 nearest S (at first 2.48 Å away) move about 0.15 Å outwards, and its nearest Se (at first 2.58 Å away) moves by under 0.05 Å on average.", "HSE06 often falls short in a gap this wide. DD-RSH-CAM, a hybrid whose exact exchange follows the crystal's screening in r²SCAN, puts the band edges 4.8 eV apart, by our DFT code and without spin–orbit coupling. With its edges in place of HSE06's, the same defects would give a p-type limit of 0.93 eV and an n-type limit of −0.19 eV. In our tests on four oxides and nitrides, published n-type limits lay within about 0.2 eV of DD-RSH-CAM's, and three p-type ones between the two hybrids'.", "Se on Mg (4+) and Se on Mg (3+) are left out, since each doesn't hold that charge here, and takes electrons from the valence band or from distant atoms. Whether a defect holds a charge was tested only in PBEsol or r²SCAN, so a state that is left out might be held with the Fermi level between r²SCAN's band edge and HSE06's. The p-type limit lies beyond r²SCAN's own band edge, so such a state could pin the Fermi level sooner."]}, "run_times": {"this_property": ["Our DFT code, r²SCAN single point (4 atoms, 144 k-points): 3 s on 4 vCPUs (AMD EPYC).", "Our DFT code, HSE06 single point with band energies (4 atoms, 75 k-points, bands at 1 k-point): 10 s on 16 vCPUs (AMD EPYC).", "Our DFT code, r²SCAN single point with band energies (4 atoms, 240 k-points, bands at 4 k-points): 6 s on 4 vCPUs (AMD EPYC).", "Our DFT code, r²SCAN DFPT Γ-point phonons, permittivity and Born charges with their ground state (4 atoms, 144 k-points, further k-points of its own for the field's response): 18 s on 4 vCPUs (AMD EPYC).", "pydefect, finite-size charge corrections, 126 runs: 2 to 3 s each on 4 vCPUs, summing to 5.1 min.", "Our DFT code, r²SCAN DFPT permittivity and Born charges with their ground state (4 atoms, 144 k-points, further k-points of its own for the field's response): 18 s on 4 vCPUs (AMD EPYC).", "Our DFT code, RPA@r²SCAN dielectric matrix at one q-point with its ground state (4 atoms, 9 k-points, 877 empty bands, 150 eV screening cutoff): 21 s on 4 vCPUs (Intel Xeon).", "Our DFT code, DD-RSH-CAM single point (4 atoms, 75 k-points): 10 s on 16 vCPUs (AMD EPYC).", "Our DFT code, DD-RSH-CAM's screened stand-in single point with band energies (4 atoms, 75 k-points, bands at 1 k-point): 17 s on 16 vCPUs (AMD EPYC).", "Its runs, timed or not, include those on the perfect crystal, and any on an element, but not those behind its hull of competing phases."]}}